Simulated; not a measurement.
{"formula": "MnPt3Ga2", "space_group": "C2/m", "property": "relaxed structure and formation energy", "method": {"name": "r²SCAN", "program": "our DFT code", "known_error": "On magnetic metals in our tests, it missed measured formation enthalpies by 0.08 eV per atom and volumes by 2% on average. Its competing phases and elements may have used any of our builds. Put on one zero, their energies agreed within 0.13 meV per atom in nine of ten, but about one magnetic run in fifty ended in another state."}, "notes": ["A learned potential took the relaxation's first steps, and DFT finished it. No distortion of lower symmetry was looked for, except any that an order of spins or orbitals brings, so the crystal may be unstable against one.", "The values with spin–orbit coupling rest on a further run, with no atom moved and the spins started along c. All the others leave it out. In our tests on six compounds, our DFT code and VASP differed by 0.01 eV per atom on average in the coupling's effect on the formation energy.", "The hull is built from a list of measured and predicted phases of these elements, in the same method. Most of those were relaxed by a learned potential and then loosely by DFT, which in a few left the potential's cell as it was.", "In our tests the cohesive energies of 22 transition metals missed by 0.4 eV per atom on average, and a compound carries its elements' errors in proportion.", "The states at the Fermi level are averaged over about 0.1 eV.", "A label such as Pt1 counts that element's sites, in the structure's order.", "The formation energy is relative to antiferromagnetic δ-Mn (lower in r²SCAN than its usual form), fcc Pt and α-Ga.", "Our list of phases has no other structure of this formula, so none was compared.", "r²SCAN can give a metal moments that are too large, or that the real one lacks, and can choose the wrong order."], "values": {"formation_energy_eV_per_atom": -0.644, "energy_above_hull_meV_per_atom": 81, "cohesive_energy_eV_per_atom": 4.97, "band_gap_eV": 0.0, "states_at_fermi_level_per_eV_per_atom": 0.21, "unenhanced_sommerfeld_coefficient_mJ_per_K2_per_mol_of_atoms": 0.5, "density_g_per_cm3": 14.63, "volume_Å3_per_atom": 14.74, "magnetic_order": "antiferromagnetic", "kind_of_order_is_decided_in_this_method": true, "net_moment_μB_per_formula_unit": 0.0, "formation_energy_with_spin_orbit_eV_per_atom": -0.615, "band_gap_with_spin_orbit_eV": 0.0, "states_at_fermi_level_with_spin_orbit_per_eV_per_atom": 0.21, "dimensions_of_bonding": 3, "is_polar": false, "nearest_neighbours_Å": {"Pt–Ga": 2.59, "Mn–Pt": 2.7}, "neighbours": {"Mn": "8 Pt at 2.70 to 2.85 Å and 4 Ga (2 at 2.76 and 2 at 2.84 Å) [cuboctahedron]", "Pt1": "5 Ga at 2.60 to 2.76 Å, 3 Mn (2 at 2.70 and 1 at 2.75 Å) and 4 Pt at 2.85 Å [cuboctahedron]", "Pt2": "4 Ga (1 at 2.60, 1 at 2.69 and 2 at 2.75 Å), 4 Mn (2 at 2.72 and 2 at 2.73 Å) and 4 Pt (2 at 2.83 and 2 at 2.85 Å) [cuboctahedron]", "Pt3": "7 Ga at 2.59 to 2.90 Å, 4 Pt at 2.85 Å and 1 Mn at 2.85 Å", "Ga1": "8 Pt (4 at 2.59, 2 at 2.72 and 2 at 2.85 Å) and 4 Ga at 2.91 Å [cuboctahedron]", "Ga2": "8 Pt (2 at 2.68, 2 at 2.69 and 4 at 2.75 Å) and 4 Mn at 2.84 Å [cuboctahedron]", "Ga3": "8 Pt at 2.60 to 2.90 Å, 2 Mn at 2.76 Å and 2 Ga at 2.91 Å [cuboctahedron]"}, "shortest_distances_of_other_pairs_Å": {"Mn–Mn": 3.99}, "lowest_mixture_of_other_formulas": [{"formula": "PtGa", "space_group": "P6_3/mmc", "share_of_atoms": 0.667, "formation_energy_eV_per_atom": -0.708, "structure_is_from": "Alexandria"}, {"formula": "MnPt", "space_group": "P4/mmm", "share_of_atoms": 0.333, "formation_energy_eV_per_atom": -0.76, "structure_is_from": "the Materials Project"}], "energy_above_that_mixture_meV_per_atom": 81}, "structure": {"cell": {"a": 8.348, "b": 4.055, "c": 10.788, "beta": 104.26}, "sites": [["Mn", "4i", 0.3334, 0, 0.3322], ["Pt", "4i", 0.0057, 0, 0.7494], ["Pt", "4i", 0.3313, 0, 0.5837], ["Pt", "4i", 0.3523, 0, 0.0718], ["Ga", "2a", 0, 0, 0], ["Ga", "2c", 0, 0, 0.5], ["Ga", "4i", 0.3267, 0, 0.8243]], "relaxed_in": "r²SCAN", "before_relaxation": {"source": "a calculated one from the Alexandria database", "space_group": "C2/m", "cell": {"a": 8.39, "b": 4.061, "c": 10.925, "beta": 104.16}, "sites": [["Mn", "4i", 0.333, 0, 0.3319], ["Pt", "4i", 0.0029, 0, 0.7498], ["Pt", "4i", 0.3338, 0, 0.582], ["Pt", "4i", 0.3515, 0, 0.0729], ["Ga", "2a", 0, 0, 0], ["Ga", "2c", 0, 0, 0.5], ["Ga", "4i", 0.324, 0, 0.8225]]}}, "repeats": [{"of": "relaxation and ground state", "report": ["VASP relaxed MnPt₃Ga₂ again in r²SCAN, from our DFT code's structure but with its own starting spins, with VASP's own PAW files and energies of the elements. Our DFT code's values are in brackets.", "It has space group C2/m, with a = 8.355 Å (8.348 Å), b = 4.058 Å (4.055 Å), c = 10.781 Å (10.788 Å), β = 104.34° (104.26°), and no atom shifted by more than 0.004 Å within the cell.", "Formation energy: −0.644 eV per atom (−0.644).", "Volume: 14.76 Å³ per atom (14.74).", "Gap: 0.00 eV (0.00).", "Net moment: 0.00 μB per formula unit (0.00).", "Largest site moment: 4.01 μB (4.00).", "Magnetism: antiferromagnetic, with no net moment. Spins are parallel out to 5.68 Å, and opposed in all of the Mn–Mn pairs at 7.24 Å and in none at 7.29 Å. The spins form (001) layers 3.5 to 6.9 Å apart, two up and two down. The moments within atomic spheres, whose radii are about 0.4 of each atom's shortest bond and so grow with it, are Mn ±4.01, Pt1 ±0.16, Pt2 ±0.18, Pt3 ±0.04 μB.", "This is the lowest state found from ten collinear starts. On the structure relaxed from parallel spins, rougher runs with fewer k-points give the states these energies in meV per Mn, by the share of Mn–Mn pairs that are opposed: this order (none at 3.99 Å, none at 4.64 Å and all at 7.25 Å), −12.0; parallel, 0; all at 3.99 Å, 1/3 at 4.64 Å and none at 7.25 Å, +39; all at 3.99 Å, 1/3 at 4.64 Å and all at 7.25 Å, +40. With each relaxed and with the full k-points, this state lies 16.2 meV per Mn below parallel spins. The list leaves out further states, from +43 up."], "run_times": {"this_calculation": ["The learned potential PET-OMat, finite-difference Hessian to precondition DFT's relaxation, 3 runs: from 9 s to 11 s (both of those: 12 atoms) on 4 vCPUs, summing to 29 s."]}}], "notes_on_the_results": {"notes": ["Its electrons could fill whole bands, but these overlap the next by at least 1.83 eV."]}, "run_times": {"relaxation_and_ground_state": ["The learned potential PET-OMat, first guess at the structure, which DFT may not use (12 atoms): 7 s on 4 vCPUs (Intel Xeon).", "Our DFT code, r²SCAN single point (12 atoms, 54 k-points, spin-polarised): 21 s on 4 vCPUs (Intel Xeon).", "Our DFT code, r²SCAN single point, 14 runs (spin-polarised): from 11 s (12 atoms, 240 k-points, light settings) to 97 s (24 atoms, 288 k-points) on 16 vCPUs, summing to 7.8 min.", "Our DFT code, r²SCAN relaxation, 3 runs (spin-polarised): from 31 s (12 atoms, 243 k-points, 6 steps) to 99 s (24 atoms, 288 k-points, 4 steps) on 16 vCPUs (Intel Xeon), summing to 3.2 min.", "Our DFT code, r²SCAN single point with band energies (24 atoms, 288 k-points, bands at 177 k-points, spin-polarised): 2.7 min on 16 vCPUs (Intel Xeon).", "Our DFT code, r²SCAN single point with density of states (24 atoms, 60 k-points, 480-point k-mesh for the density of states, spin-polarised): 53 s on 16 vCPUs (Intel Xeon).", "Our DFT code, r²SCAN+SOC single point with density of states (24 atoms, 60 k-points, 480-point k-mesh for the density of states): 4.8 min on 16 vCPUs (Intel Xeon).", "Together these used 5.2 vCPU-hours."]}}